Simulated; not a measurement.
{"material": "amorphous SiO₂/largely crystalline HfO₂ with an oxide layer of 75% Ti and 25% C", "family": "dipole layers between amorphous silica and largely crystalline hafnia", "design": {"dopant": "Ti", "codopant": "C", "share": 25}, "added_cations_1e14_per_cm2": {"C": 1.81, "Ti": 5.44}, "method": "Learned potentials made this structure. NEP89 quenched the two films, and PET-MAD relaxed them, and then, with every mass set to 25 u, melted the middle of the stack at 5000 K, held it at 3200 K for 4.5 ps, cooled it to 1400 K in 9 ps and then to 100 K, and relaxed it. r²SCAN at 500 eV (PAW, Γ point, dipole correction) then relaxed it for up to 12 steps, towards 0.12 eV/Å. Atoms tagged 0 stayed where the potentials put them, and those tagged 2 moved as one body. The undoped stacks' and crystalline oxides' values were calculated beforehand in the DFT code, with the same PAW files. A threshold shift is the vacuum step of a blank, which is the same stack with a layer of HfO₂, less this stack's. In trials with C alone, no chain of bonds joined the silica to the hafnia in 12 of 16 cells. The shift of such a cell is that of two separate faces with the oxide between them, and not of a bonded gate stack. About half of the carbon was free CO₂.", "check_against_measurements": "This method missed its check: for six elements, differences between mean shifts were 0.32 V off, where 0.25 was allowed and predicting no change gives 0.44. That supports a large change's direction, and not its size. The other quantities are unchecked. No measured shift was compared for C. Measured with Ti alone, in other stacks: about +0.25 V for 1 nm of its oxide (Maeng et al., Applied Physics Letters 96, 082905, 2010).", "limits": "There is no silicon channel, gate metal or fixed charge, and the layer was put at the interface by hand. The potentials have no explicit long-range electrostatics. PET-MAD's energies favour large dipoles more than r²SCAN's do, so it probably exaggerates differences between layers. The slab's free faces can set its gap. The melt's height is fixed by an assumed volume for each oxide, which the added thickness mostly repeats.", "note": "This is one small glass. Its step scatters from glass to glass by 0.6 to 1.2 V, depending on the layer, so only the mean of many is a prediction. A state's shares are as the DFT code divides it among the atoms, and another division would give other shares.", "zero_of_the_shifts": "The blank only adds HfO₂ to HfO₂, which should shift nothing, yet its vacuum step lies 0.26 ± 0.05 V from that of the stack with no layer, for an unknown cause. So the zero of these shifts is unsure by about that much, and those from the blank were mostly more negative than the measured ones. This layer's mean shift is negative from the blank and positive from the stack with no layer, so the calculation doesn't show which way it moves a threshold.", "threshold_shift_of_all_cells_V": {"mean": -0.143, "standard_error": 0.059, "cells": 124, "mean_from_the_stack_with_no_layer": 0.131}, "r2SCAN": {"vacuum_step_hafnia_less_silica_eV": -2.612, "slab_gap_eV": 2.807, "highest_filled_state_shares": {"Si": 0.01, "O": 0.95, "Hf": 0.0, "C": 0.0, "Ti": 0.04}, "lowest_empty_state_shares": {"Si": 0.0, "O": 0.18, "Hf": 0.04, "C": 0.0, "Ti": 0.77}, "threshold_shift_V": 1.651, "largest_force_left_eV_per_angstrom": 1.546, "dopants": {"C": {"effective_coordination_number": 2.48, "oxygen_bond_angstrom": 1.226, "share_of_its_oxygens_on_Si": 0.0, "share_of_its_oxygens_on_Hf": 0.4}, "Ti": {"effective_coordination_number": 4.06, "oxygen_bond_angstrom": 1.852, "share_of_its_oxygens_on_Si": 0.18, "share_of_its_oxygens_on_Hf": 0.55}}, "Si_O_Si_bridges": 44, "oxygens_on_one_Si": 8, "O_O_bonds": 0}, "structure_from_the_learned_potentials": {"cell_angstrom": [10.5, 10.5, 29.0], "elements": "Si O Si O O Si Si O Si O O O O Si O Si O O O O Si O Si O O Si Si Si O O O O Si O O Si O O O Si O O O Si O Si O O O O O O O Si Si O O O O O O O Si Si Si O Si O O Si O O Hf Hf Hf Hf Hf O O O Hf Hf O Hf Hf O O O O O O Hf O O O O O O Hf Hf O Hf O O O O O O Hf O O O Hf O Hf O Hf Hf O O O O O Hf O Hf O O O O O Hf Hf O Hf Hf O O O O O O O O C O O O Ti O Ti O O O O Ti Ti O Ti O O O O O O Ti C O", "tags": "111100101001000000000101111000010101001010100010101100110001111111110011222122222111221121121212111112121112121222121121221212121221122121112122111111111111111111111111", "positions_angstrom": [[7.109, 4.763, 8.955], [5.057, 2.385, 11.694], [1.15, 1.638, 11.128], [0.027, 6.288, 10.048], [0.617, 8.298, 5.596], [5.634, 7.336, 8.276], [5.458, 3.95, 11.32], [6.863, 6.361, 8.726], [2.355, 6.446, 16.908], [8.092, 10.269, 7.672], [0.619, 5.64, 5.731], [4.949, 8.036, 9.556], [3.835, 1.949, 5.105], [0.667, 4.243, 6.561], [4.625, 6.351, 7.45], [8.202, 0.136, 6.077], [4.425, 3.103, 7.347], [7.179, 9.641, 5.265], [0.771, 4.534, 8.16], [8.822, 2.155, 8.306], [4.677, 1.736, 8.185], [5.819, 4.085, 9.716], [8.435, 2.931, 6.939], [2.528, 9.208, 9.61], [2.123, 2.712, 17.999], [2.988, 5.948, 11.327], [4.038, 1.239, 11.09], [1.352, 7.004, 6.191], [7.817, 1.752, 5.954], [5.42, 7.312, 5.104], [9.778, 3.491, 6.239], [1.167, 0.996, 9.639], [3.579, 0.453, 5.748], [8.382, 2.492, 11.82], [2.006, 3.444, 6.129], [3.819, 8.744, 10.478], [9.753, 10.49, 5.597], [1.272, 7.04, 7.825], [3.36, 7.544, 11.514], [5.799, 8.831, 5.67], [4.441, 10.136, 11.14], [2.869, 7.014, 5.643], [8.268, 10.48, 12.831], [7.788, 0.97, 8.72], [6.238, 1.427, 8.509], [0.658, 9.84, 6.093], [8.332, 4.534, 10.021], [2.009, 0.063, 5.539], [9.622, 4.704, 12.405], [0.725, 9.852, 7.702], [8.134, 0.511, 10.226], [8.236, 7.932, 11.706], [3.978, 0.544, 7.326], [3.627, 3.347, 5.951], [0.721, 4.257, 12.492], [1.134, 3.439, 13.873], [5.976, 8.555, 7.263], [4.214, 4.76, 5.352], [7.401, 4.099, 7.462], [1.748, 5.503, 12.293], [0.32, 6.282, 15.021], [3.868, 1.745, 9.567], [8.328, 4.082, 11.6], [1.146, 5.891, 8.979], [8.788, 0.949, 11.661], [4.249, 4.972, 11.663], [1.1, 9.911, 9.25], [6.807, 4.435, 12.125], [4.566, 9.791, 5.187], [4.319, 6.324, 5.847], [10.406, 9.148, 10.008], [2.559, 5.723, 9.771], [6.68, 4.44, 22.364], [9.267, 2.687, 23.463], [4.017, 9.69, 23.456], [8.658, 8.902, 16.305], [9.269, 9.687, 23.46], [8.12, 0.941, 23.888], [5.271, 6.188, 21.88], [2.549, 6.189, 22.075], [1.433, 4.44, 22.367], [9.246, 2.219, 16.755], [1.204, 4.419, 20.224], [8.323, 2.711, 19.884], [9.266, 6.186, 23.462], [5.311, 4.443, 23.839], [7.635, 2.453, 18.062], [0.978, 6.083, 17.756], [0.06, 7.942, 23.829], [9.001, 7.091, 17.134], [2.592, 1.334, 11.83], [1.433, 7.94, 22.359], [8.295, 0.418, 16.665], [8.119, 4.44, 23.891], [1.358, 8.238, 20.165], [0.06, 4.436, 23.837], [6.588, 1.378, 20.151], [8.825, 0.564, 19.672], [1.227, 9.674, 16.288], [10.163, 9.606, 19.779], [1.249, 0.738, 20.184], [6.682, 7.935, 22.361], [2.192, 7.932, 16.295], [2.546, 2.692, 22.079], [10.209, 9.314, 15.091], [0.538, 1.344, 15.967], [6.078, 5.916, 18.14], [0.022, 2.682, 21.881], [0.241, 6.195, 19.694], [7.801, 6.186, 22.069], [4.04, 8.345, 19.745], [5.268, 2.698, 21.88], [6.684, 0.94, 22.361], [2.546, 9.691, 22.068], [7.044, 0.346, 18.324], [5.309, 0.942, 23.828], [4.765, 4.879, 16.913], [2.984, 9.92, 19.734], [8.12, 7.933, 23.888], [9.069, 5.269, 19.245], [7.796, 2.692, 22.074], [2.87, 7.944, 23.886], [3.146, 1.986, 15.777], [4.017, 2.692, 23.465], [7.419, 8.891, 18.054], [1.431, 0.94, 22.361], [9.34, 7.791, 19.875], [2.87, 0.938, 23.887], [7.755, 8.339, 14.691], [0.019, 9.691, 21.875], [5.311, 7.94, 23.832], [4.806, 6.53, 19.75], [5.053, 2.974, 19.838], [2.869, 4.443, 23.896], [4.018, 6.19, 23.465], [7.798, 6.896, 18.802], [5.269, 9.686, 21.872], [10.492, 8.215, 12.63], [4.094, 4.642, 20.042], [6.804, 4.07, 20.25], [0.026, 6.185, 21.882], [4.767, 3.143, 17.789], [0.06, 0.935, 23.835], [7.793, 9.687, 22.079], [7.429, 4.245, 15.479], [0.016, 3.807, 16.351], [6.553, 7.516, 20.241], [10.083, 2.628, 18.736], [3.714, 1.45, 17.444], [5.82, 1.512, 14.445], [1.52, 2.909, 15.58], [6.139, 4.41, 15.498], [7.924, 3.058, 15.432], [10.477, 9.465, 17.768], [3.643, 6.391, 17.937], [1.238, 2.653, 19.473], [9.909, 7.735, 11.027], [4.466, 10.131, 14.448], [8.807, 8.775, 13.252], [3.837, 1.29, 19.624], [5.296, 0.554, 17.426], [2.907, 5.131, 16.027], [2.625, 10.367, 17.772], [8.172, 5.255, 15.538], [0.927, 3.241, 11.218], [9.995, 5.675, 16.271], [5.147, 0.573, 14.446], [10.408, 0.904, 11.849]]}, "structure_after_r2SCAN": {"cell_angstrom": [10.5, 10.5, 29.0], "elements": "Si O Si O O Si Si O Si O O O O Si O Si O O O O Si O Si O O Si Si Si O O O O Si O O Si O O O Si O O O Si O Si O O O O O O O Si Si O O O O O O O Si Si Si O Si O O Si O O Hf Hf Hf Hf Hf O O O Hf Hf O Hf Hf O O O O O O Hf O O O O O O Hf Hf O Hf O O O O O O Hf O O O Hf O Hf O Hf Hf O O O O O Hf O Hf O O O O O Hf Hf O Hf Hf O O O O O O O O C O O O Ti O Ti O O O O Ti Ti O Ti O O O O O O Ti C O", "tags": "111100101001000000000101111000010101001010100010101100110001111111110011222122222111221121121212111112121112121222121121221212121221122121112122111111111111111111111111", "positions_angstrom": [[7.056, 4.756, 8.928], [4.997, 2.432, 11.691], [1.096, 1.684, 11.115], [-0.038, 6.307, 10.021], [0.617, 8.298, 5.596], [5.634, 7.336, 8.276], [5.377, 3.99, 11.293], [6.863, 6.361, 8.726], [1.474, 6.454, 16.722], [8.092, 10.269, 7.672], [0.619, 5.64, 5.731], [4.92, 8.039, 9.552], [3.835, 1.949, 5.105], [0.667, 4.243, 6.561], [4.625, 6.351, 7.45], [8.202, 0.136, 6.077], [4.425, 3.103, 7.347], [7.179, 9.641, 5.265], [0.771, 4.534, 8.16], [8.822, 2.155, 8.306], [4.677, 1.736, 8.185], [5.742, 4.12, 9.692], [8.435, 2.931, 6.939], [2.509, 9.244, 9.607], [1.234, 2.841, 17.713], [2.918, 5.984, 11.335], [3.999, 1.264, 11.09], [1.352, 7.004, 6.191], [7.817, 1.752, 5.954], [5.42, 7.312, 5.104], [9.778, 3.491, 6.239], [1.125, 1.027, 9.639], [3.579, 0.453, 5.748], [8.328, 2.532, 11.865], [2.006, 3.444, 6.129], [3.792, 8.761, 10.468], [9.753, 10.49, 5.597], [1.272, 7.04, 7.825], [3.306, 7.578, 11.522], [5.799, 8.831, 5.67], [4.392, 10.152, 11.166], [2.869, 7.014, 5.643], [8.134, 10.517, 12.774], [7.788, 0.97, 8.72], [6.238, 1.427, 8.509], [0.658, 9.84, 6.093], [8.269, 4.488, 9.982], [2.009, 0.063, 5.539], [9.506, 4.816, 12.301], [0.725, 9.852, 7.702], [8.134, 0.543, 10.224], [8.024, 7.996, 11.469], [3.978, 0.544, 7.326], [3.627, 3.347, 5.951], [0.574, 4.334, 12.407], [0.762, 3.49, 13.815], [5.976, 8.555, 7.263], [4.214, 4.76, 5.352], [7.401, 4.099, 7.462], [1.673, 5.533, 12.307], [-0.487, 6.339, 14.811], [3.851, 1.742, 9.562], [8.234, 4.105, 11.562], [1.101, 5.902, 8.971], [8.746, 0.996, 11.659], [4.176, 5.008, 11.672], [1.082, 9.941, 9.247], [6.726, 4.477, 12.096], [4.566, 9.791, 5.187], [4.319, 6.324, 5.847], [10.393, 9.196, 10.025], [2.499, 5.744, 9.79], [5.716, 4.555, 22.124], [8.304, 2.802, 23.222], [3.054, 9.804, 23.215], [7.911, 8.977, 16.071], [8.306, 9.801, 23.22], [7.157, 1.055, 23.648], [4.307, 6.303, 21.639], [1.586, 6.304, 21.835], [0.47, 4.555, 22.126], [8.4, 2.286, 16.473], [0.27, 4.503, 19.993], [7.432, 2.859, 19.63], [8.303, 6.3, 23.222], [4.348, 4.557, 23.599], [6.792, 2.551, 17.808], [0.092, 6.1, 17.552], [-0.903, 8.057, 23.588], [8.134, 7.129, 16.899], [2.539, 1.373, 11.821], [0.47, 8.055, 22.119], [7.466, 0.477, 16.43], [7.156, 4.555, 23.65], [0.458, 8.399, 19.94], [-0.903, 4.55, 23.596], [5.684, 1.498, 19.895], [7.942, 0.683, 19.435], [0.523, 9.757, 16.039], [9.274, 9.709, 19.487], [0.326, 0.851, 19.944], [5.719, 8.05, 22.12], [1.334, 7.949, 16.155], [1.583, 2.807, 21.839], [9.513, 9.322, 14.895], [-0.298, 1.418, 15.792], [5.209, 5.977, 17.886], [-0.941, 2.797, 21.64], [-0.702, 6.258, 19.447], [6.838, 6.301, 21.828], [3.096, 8.356, 19.583], [4.304, 2.813, 21.639], [5.72, 1.055, 22.121], [1.583, 9.805, 21.827], [6.228, 0.438, 18.084], [4.346, 1.056, 23.587], [3.928, 4.944, 16.642], [2.087, 9.953, 19.585], [7.157, 8.047, 23.648], [8.144, 5.315, 19.038], [6.832, 2.806, 21.834], [1.907, 8.058, 23.646], [2.328, 1.886, 15.635], [3.054, 2.806, 23.225], [6.597, 8.976, 17.822], [0.468, 1.054, 22.121], [8.455, 7.871, 19.61], [1.906, 1.053, 23.646], [7.17, 8.34, 14.402], [-0.944, 9.806, 21.635], [4.347, 8.055, 23.592], [3.909, 6.571, 19.503], [4.142, 3.067, 19.601], [1.906, 4.558, 23.656], [3.055, 6.305, 23.224], [6.888, 7.009, 18.551], [4.306, 9.8, 21.632], [10.188, 8.177, 12.591], [3.156, 4.716, 19.838], [5.872, 4.191, 20.013], [-0.938, 6.3, 21.642], [3.908, 3.225, 17.558], [-0.903, 1.05, 23.594], [6.83, 9.802, 21.838], [6.562, 4.276, 15.172], [-0.868, 3.862, 16.074], [5.637, 7.604, 19.994], [9.216, 2.729, 18.499], [2.893, 1.467, 17.309], [4.314, 0.613, 14.068], [0.774, 2.96, 15.539], [5.272, 4.46, 15.209], [7.024, 3.076, 15.144], [9.662, 9.551, 17.527], [2.787, 6.43, 17.711], [0.364, 2.749, 19.214], [9.747, 7.77, 10.928], [2.323, 9.886, 14.302], [8.45, 8.748, 13.106], [2.91, 1.4, 19.419], [4.447, 0.573, 17.235], [2.018, 5.115, 15.871], [1.797, 10.399, 17.623], [7.318, 5.276, 15.203], [0.86, 3.292, 11.172], [9.103, 5.72, 15.997], [3.33, 0.014, 14.178], [10.365, 0.962, 11.876]]}, "run_times": ["melt and quench of 2 cells with the learned potential PET-MAD, 64 runs (168 atoms): 2,254 to 6,858 s each on 4 vCPUs (AMD EPYC, Intel Xeon).", "r²SCAN relaxation, 124 runs (168 atoms): 97 to 1,110 s each on 16 vCPUs (AMD EPYC, Intel Xeon).", "HSE06 single point, 4 runs (168 atoms): 434 to 783 s each on 16 vCPUs (AMD EPYC, Intel Xeon)."]}